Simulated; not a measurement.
{"formula": "CaMgGe", "space_group": "P-62m", "property": "band gap", "method": {"name": "HSE06, without phonons or spin–orbit coupling, but for the values that name the coupling", "program": "dft", "known_error": "In our tests on 27 semiconductors to which it gave under 1 eV, HSE06 missed the measured gap by 0.2 eV on average."}, "notes": ["The change that spin–orbit coupling makes to the gap is from HSE06 made self-consistent with it."], "caution": "Some of these results are doubtful; see the notes after them.", "structure": {"cell": {"a": 7.312, "c": 4.473}, "sites": [["Ca", "3f", 0.4225, 0, 0], ["Mg", "3g", 0.7481, 0, 0.5], ["Ge", "1a", 0, 0, 0], ["Ge", "2d", "1/3", "2/3", 0.5]], "relaxed_in": "r²SCAN", "starting_structure": "a calculated one from the Open Quantum Materials Database"}, "values": {"band_gap_eV": 0.26, "gap_type": "direct", "valence_top_at": "Γ", "conduction_bottom_at": "Γ", "least_direct_gap_eV": 0.26, "band_gap_with_spin_orbit_eV": 0.23, "least_direct_gap_with_spin_orbit_eV": 0.23}, "ground_state": {"method": "r²SCAN", "program": "dft", "energy_above_hull_meV_per_atom": 13, "band_gap_eV": 0.09, "magnetic_order": "none"}, "notes_on_the_results": {"notes": ["In so narrow a gap the coupling may have inverted the bands, which this calculation doesn't check.", "The remaining notes are on the crystal's structure and ground state.", "The crystal lies 13 meV per atom above another structure of this formula, one from the Materials Project in space group Pnma."]}, "run_times": {"this_property": ["HSE06 single point with band energies, 3 runs (9 atoms, 96 k-points): from 40 s (bands at 2 k-points) to 44 s (bands at 3 k-points) on 16 vCPUs (AMD EPYC), summing to 2.1 min.", "r²SCAN+SOC single point with band energies (9 atoms, 200 k-points, with a search for the band edges over many further k-points): 13 s on 16 vCPUs (AMD EPYC).", "HSE06+SOC single point (9 atoms, 96 k-points): 2.4 min on 16 vCPUs (AMD EPYC).", "HSE06+SOC single point with band energies, 2 runs (9 atoms, 96 k-points, bands at 3 k-points): 4.8 to 5.2 min each on 32 vCPUs (AMD EPYC).", "Together these used 6.6 vCPU-hours."]}}